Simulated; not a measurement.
{"formula": "Zr2AlSb3", "space_group": "P-4m2", "property": "Bader charges", "method": {"name": "r²SCAN, with Bader's analysis of the density", "program": "our DFT code", "known_error": "In our tests on over 100 crystals, our DFT code's and VASP's mean charges of an element differed by 0.01 e in the median, and by about 0.3 e at most, in perchlorates, where our DFT code's match a calculation with all the electrons."}, "notes": ["Sites are numbered by element in the order of the structure's list, and are given only where an element's atoms differ by 0.05 e or more.", "A Bader charge is not an oxidation state: in a salt it's usually smaller, and in an alloy it also counts how the atoms share the space.", "Our own script averages the atoms' charges, and gives any maximum of the density on a bond between two like atoms of a non-metal or metalloid to those atoms.", "Electrons between the atoms, as in an electride, count as an atom's unless the density has a maximum there.", "The values leave out spin–orbit coupling."], "structure": {"cell": {"a": 3.939, "c": 8.789}, "sites": [["Zr", "2g", 0, 0.5, 0.2627], ["Al", "1a", 0, 0, 0], ["Sb", "1b", 0.5, 0.5, 0], ["Sb", "2g", 0, 0.5, 0.6173]], "relaxed_in": "r²SCAN", "starting_structure": "a calculated one, made by putting other elements into a structure from the Materials Project or the Crystallography Open Database and relaxing it with the learned potential PET-OMat"}, "values": {"mean_charges_e": {"Zr": 1.38, "Al": 0.58, "Sb": -1.12}, "charges_of_unlike_sites_e": {"Sb1": -1.53, "Sb2": -0.91}, "mean_basin_volumes_Å3": {"Zr": 15.8, "Al": 15.0, "Sb": 29.9}}, "ground_state": {"method": "r²SCAN", "program": "our DFT code", "energy_above_hull_meV_per_atom": 0, "magnetic_order": "none"}, "run_times": {"this_property": ["Our DFT code, r²SCAN single point with Bader charges (6 atoms, 648 k-points): 19 s on 4 vCPUs (AMD EPYC)."]}}